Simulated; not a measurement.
{"formula": "V2Ru3Zn", "space_group": "P4/mmm", "property": "surface energy and work function", "of": {"face": "(1 0 0)", "terminations": ["V2Zn, with 3 Ru at 1.50 Å beneath it as cut", "3 Ru, with V2Zn at 1.50 Å beneath it as cut"]}, "method": {"name": "r²SCAN on a slab", "program": "dft", "known_error": "In our r²SCAN tests on four faces of Fe and Ni, work functions were 0.25 to 1.0 eV too low, and Fe's mean surface energy matched measurement; other magnets' are untested."}, "notes": ["The slab was started in the crystal's magnetic order, and no other was tried at the face.", "The surface stress is rough: in our test on one face of a metal, it went from 0.8 to 1.9 N/m with the mesh and the thickness.", "The slab's two sides differ, so its energy and stress are their means, and any pair of numbers is in the order of the terminations.", "The slab is bare and stoichiometric. A learned potential (PET-OMat) chose its cut and starting positions, from which r²SCAN relaxed it, with its middle held. A reconstruction may have been missed, and no other thickness was tried."], "caution": "The crystal's structure or ground state is in some doubt; see the notes after the results.", "values": {"mean_surface_energy_J_per_m2": 2.84, "work_function_eV": [3.87, 3.93], "mean_tensile_surface_stress_averaged_over_directions_N_per_m": 2.1, "outer_atoms_move_out_from_slab_middle_A": [{"V": -0.01, "Zn": -0.04}, {"Ru": -0.16}]}, "structure": {"cell": {"a": 2.992, "c": 8.955}, "sites": [["V", "2g", 0, 0, 0.1744], ["Ru", "1c", 0.5, 0.5, 0], ["Ru", "2h", 0.5, 0.5, 0.3221], ["Zn", "1b", 0, 0, 0.5]], "relaxed_in": "r²SCAN", "starting_structure": "a calculated one from the Open Quantum Materials Database", "slab": {"atoms": 24, "thickness_A": 12.0, "surface_cell": {"a": 2.99, "b": 8.96, "gamma": 90.0}}}, "ground_state": {"method": "r²SCAN", "program": "dft", "energy_above_hull_meV_per_atom": 0, "magnetic_order": "ferromagnetic", "kind_of_order_is_decided_in_this_method": false}, "notes_on_the_results": {"notes": ["The cut breaks 29.9 V–Ru (2.50 to 2.63 Å), 14.9 Ru–Zn (2.65 Å), 11.2 Ru–Ru (2.99 Å), 7.5 V–V (2.99 Å) and 3.7 Zn–Zn (2.99 Å) bonds per nm², for the two new faces together.", "Another cut of this face gives 2.86 J/m².", "Another cut of this face gives 2.92 J/m².", "The remaining notes are on the crystal's structure and ground state.", "DFT often gives a metal weak moments that the real one lacks, so this one's may not be real."]}, "run_times": {"this_property": ["The learned potential PET-OMat, first guess at the structure, which DFT may not use (6 atoms): 8 s on 4 vCPUs (Intel Xeon).", "The learned potential PET-OMat, screening and relaxations of candidate slabs, 3 runs (at most 96 atoms): from 31 s (1 face) to 99 s (14 faces) on 16 vCPUs, summing to 2.8 min.", "r²SCAN relaxation in a fixed cell, 6 runs (spin-polarised, cell with vacuum): from 30 s (12 atoms, 169 k-points, 4 steps) to 6.9 min (48 atoms, 39 k-points, 5 steps) on 16 vCPUs (Intel Xeon), summing to 17 min.", "r²SCAN single point, 2 runs: 20 s (6 atoms, 2,888 k-points) and 59 s (12 atoms, 361 k-points, cell with vacuum) on 4 vCPUs (Intel Xeon).", "r²SCAN single point, 12 runs (spin-polarised): from 20 s (6 atoms, 2,888 k-points) to 4.3 min (48 atoms, 76 k-points, cell with vacuum) on 16 vCPUs (Intel Xeon), summing to 17 min.", "Together these used 9.9 vCPU-hours.", "These runs were for 5 cuts of its faces together."]}}